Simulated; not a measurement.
{"formula": "Cs2Rb3Br5", "space_group": "C2/m", "property": "relaxed structure and formation energy", "method": {"name": "r²SCAN+rVV10", "program": "dft"}, "notes": ["A learned potential took the relaxation's first steps, and DFT finished it. No distortion of lower symmetry was looked for, except any that an order of spins or orbitals brings, so the crystal may be unstable against one.", "The hull is built from a list of measured and predicted phases of these elements, in the same method. Most of those were relaxed by a learned potential and then loosely by DFT, which in a few left the potential's cell as it was.", "A label such as Rb1 counts that element's sites, in the structure's order.", "The formation energy is relative to bcc Cs, bcc Rb and solid Br₂.", "Our list of phases has no other structure of this formula, so none was compared.", "The gap of a halide in r²SCAN+rVV10 is typically 25 to 35% too narrow, by our tests."], "values": {"formation_energy_eV_per_atom": -1.961, "energy_above_hull_meV_per_atom": 54, "cohesive_energy_eV_per_atom": 3.11, "band_gap_eV": 4.49, "gap_is_direct": true, "least_direct_gap_eV": 4.49, "density_g_per_cm3": 3.55, "volume_Å3_per_atom": 43.17, "magnetic_order": "none", "dimensions_of_bonding": 3, "is_polar": false, "nearest_neighbours_Å": {"Rb–Br": 3.26, "Cs–Br": 3.66}, "neighbours": {"Cs": "7 Br at 3.66 to 3.76 Å", "Rb1": "6 Br (2 at 3.40 and 4 at 3.46 Å) [RbBr₆ octahedron, angles 86 to 94°]", "Rb2": "5 Br at 3.26 to 3.38 Å", "Br1": "2 Rb at 3.26 Å (180° apart) and 4 Cs at 3.76 Å", "Br2": "4 Rb (2 at 3.32, 1 at 3.38 and 1 at 3.40 Å) and 2 Cs at 3.69 Å", "Br3": "3 Rb (1 at 3.35 and 2 at 3.46 Å) and 3 Cs (1 at 3.66 and 2 at 3.71 Å)"}, "lowest_mixture_of_other_formulas": [{"formula": "RbBr", "space_group": "Pm-3m", "share_of_atoms": 0.6, "formation_energy_eV_per_atom": -1.985, "structure_is_from": "the Materials Project"}, {"formula": "CsBr", "space_group": "Pm-3m", "share_of_atoms": 0.4, "formation_energy_eV_per_atom": -2.06, "structure_is_from": "the Materials Project"}], "energy_above_that_mixture_meV_per_atom": 54}, "structure": {"cell": {"a": 17.857, "b": 4.737, "c": 12.73, "beta": 126.7}, "sites": [["Cs", "4i", 0.17, 0, 0.7689], ["Rb", "2a", 0, 0, 0], ["Rb", "4i", 0.3864, 0, 0.6265], ["Br", "2d", 0, 0.5, 0.5], ["Br", "4i", 0.2076, 0, 0.3034], ["Br", "4i", 0.4027, 0, 0.0834]], "relaxed_in": "r²SCAN+rVV10", "before_relaxation": {"source": "a calculated one from the Alexandria database", "space_group": "C2/m", "cell": {"a": 18.039, "b": 4.957, "c": 12.871, "beta": 125.93}, "sites": [["Cs", "4i", 0.1729, 0, 0.7726], ["Rb", "2a", 0, 0, 0], ["Rb", "4i", 0.3849, 0, 0.6264], ["Br", "2d", 0, 0.5, 0.5], ["Br", "4i", 0.2064, 0, 0.3041], ["Br", "4i", 0.4048, 0, 0.0881]]}}, "notes_on_the_results": {"notes": ["The RbBr in the mixture lies 3 meV per atom below its usual form, which is in space group Fm-3m (COD 9009737).", "The relaxed crystal is itself among the listed phases, one built by analogy.", "No moments survive from a start with parallel spins.", "The band gap is direct, at Γ."], "on_the_method": {"known_error": "On compounds with a large volume per atom in our tests, it missed measured formation enthalpies by 0.06 eV per atom and volumes by 1.7% on average. Its competing phases and elements may have used any of our builds. Put on one zero, their energies agreed within 0.13 meV per atom in nine of ten, but about one magnetic run in fifty ended in another state."}}, "run_times": {"relaxation_and_ground_state": ["The learned potential PET-MAD, first guess at the structure, which DFT may not use (10 atoms): 16 s on 4 vCPUs (Intel Xeon).", "r²SCAN+rVV10 single point (10 atoms, 24 k-points, spin-polarised): 12 s on 4 vCPUs (Intel Xeon).", "r²SCAN+rVV10 relaxation, 2 runs (10 atoms): 5 s (108 k-points, 2 steps) and 14 s (24 k-points, 5 steps) on 16 vCPUs.", "r²SCAN+rVV10 single point with band energies (10 atoms, 24 k-points, bands at 74 k-points): 5 s on 16 vCPUs (AMD EPYC).", "r²SCAN+rVV10 single point with band energies (10 atoms, 24 k-points, bands at 5 k-points): 10 s on 4 vCPUs (Intel Xeon).", "Together these used 8.9 vCPU-minutes."]}}